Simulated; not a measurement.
{"fragment": "Hacac", "formula": "C5H8O2", "abbreviations": {"Hacac": "acetylacetone (enol), C5H8O2"}, "face": "Rh(100)", "about": "Part of a network of reactions for the thermal atomic layer deposition of Rh on itself. The slab was cut from the crystal at rev-vdW-DF2's lattice (a = 3.811 Å), and is 7.6 Å thick, with its lowest 60% of atoms held. In rev-vdW-DF2 its surface energy is 14% above that of the lowest face that was tried, (111). In rev-vdW-DF2's tests of this slab with Cl, CO and an adatom, a finer k-mesh than the energies' moved an energy of adsorption by up to 0.01 eV (0.6%), a wider cell (where the site was the same) by 0.007 eV (0.4%), and more held layers by 0.02 eV (1.1%), where the percentages are of those energies' mean size.", "method": "Plane-wave PAW DFT. rev-vdW-DF2 made the structures and vibrations, from starts that learned potentials proposed, and r²SCAN+rVV10, optB88-vdW and RPBE are single points on those structures. optB88-vdW is close kin to rev-vdW-DF2, so their agreement shows little, and RPBE has no dispersion, so it binds large fragments too weakly. A star marks what is adsorbed. Each fragment is alone in its cell on a clean face, where a film that grows is crowded and rough. Energies are electronic, with no zero-point energy unless they say so. The slab is Rh80, with its lowest 48 atoms held, in a cell of 1.16 nm² by 25 Å, with a dipole correction. Its k-mesh is 2×2 shifted for structures and 3×3 for energies, which are extrapolated from a Gaussian smearing of 0.2 eV. Each energy had a search for lower electronic states. rev-vdW-DF2's also tested for a magnet, and the other methods have spin only where it found one. Free molecules and solids were relaxed in rev-vdW-DF2 too, in cells and meshes of their own, and each method has one cutoff for them and the slab. Atoms count as bonded within 1.22 times the sum of their covalent radii plus 0.1 Å, and hollows of different stacking aren't told apart. Wavenumbers are with the slab held still, so by the reduced mass the stretch of a bond to one of its atoms is too low, by up to about half where that atom is much the lighter.", "search": "The learned potential PET-MAD relaxed 112 starts, which were made by docking it at random sites. It then tried 96 changes to the lowest. Another learned potential relaxed 144 more starts. DFT relaxed 5 of the proposed structures.", "known_errors": ["Against 9 binding energies of H, O and small molecules on Ru, Rh and Ir, derived from measurements, the mean absolute error was 0.33 eV (29% of the mean size) in rev-vdW-DF2, 0.49 (43%) in r²SCAN+rVV10, 0.33 (29%) in optB88-vdW and 0.29 (25%) in RPBE. In rev-vdW-DF2, all of them were too strong. RPBE's error is mostly that of NH₃ and two alkanes, which it binds too weakly or not at all. In rev-vdW-DF2, 7 differences between them of over 0.2 eV (0.61 on average) were 25% off, and 100% had the right sign. So rev-vdW-DF2 missed our pass mark (0.2 eV and 25%, with differences under 50% off and 85% right in sign). Trends between faces are barely tested. No measured case had a halogen, a precursor or a large ligand, or was on Mo or a compound.", "A random 75 early fragments were searched again, about three times as hard and from another seed. In rev-vdW-DF2 that found a state over 0.1 eV lower (3% of a mean formation energy) in 6 of them, by at most 0.8 eV. The larger ones among them had had about 50 to 65 starts on PET-MAD, where later ones have 112."], "first_starts_that_became_something_else_on_PET-MAD": {"CH3C(O)CC(CH3)OH* + H*": 3}, "adsorption_energy_eV": {"reaction": "Hacac(g) → Hacac*", "rev-vdW-DF2": -2.13, "r²SCAN+rVV10": -2.62, "optB88-vdW": -2.11, "RPBE": -0.25, "range": "2.37 eV, 133% of their mean size (0.51 eV without RPBE)", "signs": "agree"}, "formation_energy_eV": {"reaction": "5 CH4(g) + 2 H2O(g) → Hacac* + 8 H2(g)", "rev-vdW-DF2": 3.17, "r²SCAN+rVV10": 3.4, "optB88-vdW": 3.12, "RPBE": 5.87, "range": "2.75 eV, 71% of their mean size (0.28 eV without RPBE)", "signs": "agree"}, "desorption": {"about": "Whole, by detailed balance with an ideal gas, assuming that every collision sticks with no barrier, on 15 sites a nm². It may react sooner. The adsorbate's atoms vibrate harmonically on a rigid slab, with imaginary modes and those under 50 cm⁻¹ raised to that, which understates the entropy of what is loosely bound.", "°C": [200, 300, 400], "rev-vdW-DF2_zero_point_change_on_adsorbing_eV": -0.03, "free_energy_of_adsorption_at_10_Pa_eV": {"rev-vdW-DF2": [-0.65, -0.33, -0.02], "r²SCAN+rVV10": [-1.14, -0.83, -0.52], "optB88-vdW": [-0.63, -0.31, 0.0]}, "log10_rate_constant_per_s": {"rev-vdW-DF2": [-3.0, 0.9, 3.7], "r²SCAN+rVV10": [-8.2, -3.4, 0.0], "optB88-vdW": [-2.8, 1.1, 3.8], "range": [5.4, 4.5, 3.8]}, "unbound_at_this_structure_or_too_weakly_bound_for_a_rate_in": ["RPBE"]}, "in_rev-vdW-DF2": {"bonded": "C to 1 Rh (×2); O to 1 Rh (×2); C to 2 Rh", "bonds_to_the_slab_Å": {"C5–Rh(s)": [2.14], "O6–Rh(s)": [2.09], "C7–Rh(s)": [2.35, 2.44], "C9–Rh(s)": [2.1], "O14–Rh(s)": [2.19]}, "own_bonds_Å": {"C1–C5": 1.51, "C5–O6": 1.36, "C5–C7": 1.46, "C7–C9": 1.46, "C9–C10": 1.51, "C9–O14": 1.41}, "bader_charge_e": -0.43, "bader_charges_e": {"C1": 0.02, "C5": 0.51, "O6": -1.03, "C7": -0.12, "C9": 0.4, "C10": 0.03, "O14": -1.05}, "work_function_eV": {"clean": 5.37, "with_it": 4.65}, "d_band_centre_of_the_bonded_atoms_when_clean_eV": -1.69, "largest_move_of_a_slab_atom_Å": 0.11, "wavenumbers_cm-1": "73 102 118 163 188 222 229 241 271 291 352 375 399 457 515 568 636 781 822 854 931 976 985 1002 1020 1066 1155 1194 1206 1339 1346 1362 1398 1403 1413 1416 1491 2293 2879 2901 2939 2954 3022 3024 3068", "poses_and_their_eV_above_it_on_the_structures_mesh": [["C to 1 Rh (×2); O to 1 Rh (×2); C to 2 Rh", 0.0], ["C to 1 Rh (×3); O to 2 Rh; O to 1 Rh", 0.37], ["C to 1 Rh (×2); O to 1 Rh; C to 2 Rh", 0.52]], "structure_Å": "C1 0.00 0.00 2.90; H2 0.35 0.09 3.95; H3 -1.10 -0.03 2.88; H4 0.39 -0.95 2.50; C5 0.54 1.16 2.10; O6 1.91 1.22 2.07; C7 -0.19 2.42 2.06; H8 -1.21 2.40 2.44; C9 0.46 3.72 2.08; C10 -0.10 4.83 2.94; H11 0.32 5.80 2.62; H12 0.19 4.67 3.99; H13 -1.19 4.88 2.86; O14 1.87 3.69 2.14; H15 2.11 2.67 2.22; Rh(s) -0.21 1.13 0.10; Rh(s) 2.52 1.11 0.07; Rh(s) -0.20 3.87 0.10; Rh(s) 2.53 3.91 0.06"}, "run_times": ["a search for a fragment's poses with the learned potential PET-MAD (95 atoms): 772 s on 16 vCPUs (AMD EPYC).", "relaxations with a learned potential, and not DFT (95 atoms): 13 s on one shared H100.", "rev-vdW-DF2 relaxation of a slab, 6 runs (80 to 95 atoms): 67 to 400 s each on 16 vCPUs (AMD EPYC, Intel Xeon).", "rev-vdW-DF2 single point on a slab, with a search for lower electronic states, 3 runs (80 to 95 atoms): 36 to 542 s each on 16 vCPUs (AMD EPYC).", "r²SCAN+rVV10 single point on a slab, with a search for lower electronic states, 2 runs (80 to 95 atoms): 157 to 315 s each on 16 vCPUs (AMD EPYC, Intel Xeon).", "optB88-vdW single point on a slab, with a search for lower electronic states, 2 runs (80 to 95 atoms): 129 to 206 s each on 16 vCPUs (Intel Xeon).", "RPBE single point on a slab, with a search for lower electronic states, 2 runs (80 to 95 atoms): 153 to 194 s each on 16 vCPUs (Intel Xeon).", "rev-vdW-DF2 force constants of an adsorbate by finite differences in the DFT code, 3 runs (95 atoms): 679 to 1,555 s each on 16 vCPUs (AMD EPYC, Intel Xeon)."]}